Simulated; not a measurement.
{"formula": "Ta2Fe", "space_group": "P-3m1", "property": "orbital make-up of the electronic states", "method": {"name": "r²SCAN, with Löwdin's projections of the states", "program": "our DFT code", "known_error": "In our tests on 61 crystals, our DFT code and VASP agreed within 0.05 eV on a centre and 1 point on a share nine times in ten, but another choice of orbitals often changes a share by 10 to 60% of itself, and typically moves a centre by 0.1 eV, or by 0.3 for an early metal's d and 0.7 for a metal's p."}, "notes": ["Our DFT code projects the states on free atoms' orbitals, made orthogonal by Löwdin's method, and our own script averages over energy, so counts and shares are approximate.", "A shell's centre is the mean energy of the middle 80% of its filled states, over all its element's atoms, and its marks are the means around their 10% and 90% points. Its count includes its share of the bonds, so a formally empty shell has one too.", "Energies are from the Fermi level, and states are counted down to −12 eV, or −17 for Ta 5d. A shell may have gaps between its marks, so its centre is a mean and needn't be a level. Weight in a distant band can pull a mark far out, and the centre too.", "Densities of states are of both spins, and are converged to about 5%, except beside narrow peaks and in dips. Those at the Fermi level are averaged over about 0.1 eV, so beside a steep edge they take in its tail.", "The rest of the states lies in shells that aren't named, such as most elements' outer s, or in no orbital, as between the atoms. Most metals' empty p shells aren't projected on, so their neighbours' counts and shares take in part of that weight.", "These states are calculated without spin–orbit coupling, which would split Ta 5d.", "The remaining notes are on the crystal's structure and ground state.", "r²SCAN puts the magnetic metals Cr, Fe and Co too low in energy beside many of their compounds, so one that has been made can seem unstable, most of all where that element is among its competing phases.", "r²SCAN can give a metal moments that are too large, or that the real one lacks, and can choose the wrong order."], "caution": "The crystal's structure or ground state is in some doubt; see the notes after the results.", "values": {"filled_shells": {"Ta 5d": {"electrons_per_atom": 4.1, "centre_eV": -2.24, "lower_mark_eV": -4.4, "upper_mark_eV": -0.6}, "Fe 3d": {"electrons_per_atom": 6.8, "centre_eV": -2.16, "lower_mark_eV": -3.8, "upper_mark_eV": -0.7}}, "states_at_the_fermi_level_per_eV_per_atom": 0.84, "mean_states_per_eV_per_atom_in_ranges_from_the_fermi_level": {"−1.5 to 0 eV": 1.24, "−0.3 to 0 eV": 0.83, "0 to 0.3 eV": 0.94, "0 to 1.5 eV": 0.67}, "shares_at_the_fermi_level_percent": {"Ta 5d": 52, "Fe 3d": 36, "the rest": 12}, "states_at_the_fermi_level_per_eV_per_atom_of_its_element": {"Ta 5d": 0.65, "Fe 3d": 0.91}}, "structure": {"cell": {"a": 4.462, "c": 5.45}, "sites": [["Ta", "1a", 0, 0, 0], ["Ta", "1b", 0, 0, 0.5], ["Ta", "2d", "1/3", "2/3", 0.1779], ["Fe", "2d", "1/3", "2/3", 0.6713]], "relaxed_in": "r²SCAN", "starting_structure": "a guess, made by putting other elements into a known structure and scaling its cell"}, "ground_state": {"method": "r²SCAN", "program": "our DFT code", "energy_above_hull_meV_per_atom": 144, "magnetic_order": "antiferromagnetic"}, "notes_on_the_results": {"notes": ["Within 1.5 eV of the Fermi level the density of states, per eV and atom and averaged over about 0.1 eV, is highest (1.66) at −1.25 eV. Within 1.5 eV of the Fermi level it is lowest (0.45) at +0.85 eV.", "The remaining notes are on the crystal's structure and ground state.", "Another structure of this formula, one built by analogy with a form of Ta₂Ni, in space group I4/mcm, lies 83 meV per atom below the crystal.", "In its magnetic order, a distortion strains the crystal by up to 0.6% and shifts atoms by up to 0.02 Å, which is averaged out in the structure that is given."]}, "run_times": {"this_property": ["Our DFT code, r²SCAN single point with density of states (12 atoms, 9×9×9 k-mesh, 17×17×17 k-mesh for the density of states, spin-polarised): 1.7 min on 16 vCPUs (AMD EPYC)."]}}